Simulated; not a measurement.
{"formula": "GdAg2CrO4", "space_group": "P-3m1", "property": "orbital make-up of the electronic states", "method": {"name": "r²SCAN+U (U = 1 eV on Cr), with Löwdin's projections of the states", "program": "our DFT code", "known_error": "In our tests on eleven compounds of Cr to Ni, VASP's U, which acts on other orbitals than our DFT code's, gave the d states 1 to 9 points more of the valence edge, in one made the lowest empty state another band's, and moved the d states' centre up by up to 0.4 eV and the anion's p down by up to 0.6 in the five where those were compared, while another choice of orbitals often changes a share by 10 to 60% of itself."}, "notes": ["Our DFT code projects the states on free atoms' orbitals, made orthogonal by Löwdin's method, and our own script averages over energy, so counts and shares are approximate.", "A shell's centre is the mean energy of the middle 80% of its filled states, over all its element's atoms, and its marks are the means around their 10% and 90% points. Its count includes its share of the bonds, so a formally empty shell has one too.", "What a shell has below the lowest energy that is counted, as in the 2s bands of N, O and F, is left out, so its count can be short.", "r²SCAN puts Gd's filled 4f states about 3 eV too high, and its empty ones too low.", "Energies are from the valence-band top, and states are counted down to −12 eV. A shell may have gaps between its marks, so its centre is a mean and needn't be a level. Weight in a distant band can pull a mark far out, and the centre too.", "The U lowers the filled states of the shell that it acts on and raises the empty ones, so these figures depend on its size.", "The shares of the highest filled and the lowest empty state are means over any states that are degenerate with them. Those within 0.3 eV can differ, since a flatter band nearby can outweigh that state.", "The rest of the states lies in shells that aren't named, such as most elements' outer s, or in no orbital, as between the atoms. Most metals' empty p shells aren't projected on, so their neighbours' counts and shares take in part of that weight.", "The d shell of Gd is wide enough to take in part of the neighbours' states, so its weight in the filled states can be too high.", "These states are calculated without spin–orbit coupling, which would split Gd 4f.", "The remaining notes are on the crystal's structure and ground state.", "In our tests on oxides, the gap in r²SCAN with a U missed measured ones by 0.5 eV on average, and was about as often too wide as too narrow.", "r²SCAN+U can choose the wrong magnetic order, or give one to a crystal that really has none."], "caution": "The crystal's structure or ground state is in some doubt; see the notes after the results.", "structure": {"cell": {"a": 3.292, "c": 12.442}, "sites": [["Ag", "2d", "1/3", "2/3", 0.2628], ["Gd", "1a", 0, 0, 0], ["Cr", "1b", 0, 0, 0.5], ["O", "2d", "1/3", "2/3", 0.0966], ["O", "2d", "1/3", "2/3", 0.4295]], "relaxed_in": "r²SCAN+U (U = 1 eV on Cr)", "starting_structure": "a calculated one from the Open Quantum Materials Database"}, "values": {"filled_shells": {"Ag 4d": {"electrons_per_atom": 9.7, "centre_eV": -2.98, "lower_mark_eV": -4.6, "upper_mark_eV": -1.3}, "Gd 5d": {"electrons_per_atom": 1.3, "centre_eV": -3.36, "lower_mark_eV": -5.0, "upper_mark_eV": -1.5}, "Gd 4f": {"electrons_per_atom": 7.1, "centre_eV": -2.52, "lower_mark_eV": -3.2, "upper_mark_eV": -1.8}, "Cr 3d": {"electrons_per_atom": 4.0, "centre_eV": -2.31, "lower_mark_eV": -5.0, "upper_mark_eV": -0.8}, "O 2p": {"electrons_per_atom": 5.0, "centre_eV": -3.18, "lower_mark_eV": -5.2, "upper_mark_eV": -1.1}}, "shares_within_0.3_eV_of_the_valence_band_top_percent": {"Ag 4d": 38, "O 2p": 32, "Cr 3d": 14, "Gd 5d": 1, "Gd 4f": 1, "the rest": 14}, "shares_within_0.3_eV_of_the_conduction_band_bottom_percent": {"Cr 3d": 62, "O 2p": 11, "Ag 4d": 3, "Gd 5d": 1, "the rest": 24}, "shares_of_the_highest_filled_state_percent": {"Ag 4d": 37, "O 2p": 29, "Cr 3d": 17, "Gd 4f": 1, "the rest": 15}, "shares_of_the_lowest_empty_state_percent": {"Cr 3d": 60, "O 2p": 6, "Ag 4d": 3, "Gd 5d": 3, "the rest": 29}, "other_spins_edge_below_the_valence_band_top_eV": 0.24, "other_spins_edge_above_the_conduction_band_bottom_eV": 0.41, "top_and_bottom_have_opposite_spins": false}, "ground_state": {"method": "r²SCAN+U", "program": "our DFT code", "energy_above_hull_meV_per_atom": 177, "magnetic_order": "ferromagnetic", "kind_of_order_is_decided_in_this_method": false}, "notes_on_the_results": {"notes": ["The remaining notes are on the crystal's structure and ground state.", "The magnetic order is undecided, since the lowest states are too close to rank with confidence.", "The gap depends on the order: in r²SCAN+U and on the same k-points, another state, with opposed spins and no net moment, has a gap that is 0.09 eV wider."]}, "run_times": {"this_property": ["Our DFT code, r²SCAN+U single point with density of states (8 atoms, 243 k-points, 1,805-point k-mesh for the density of states, spin-polarised): 37 s on 16 vCPUs (Intel Xeon)."]}}